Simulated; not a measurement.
{"formula": "LuCl3", "space_group": "C2/m", "property": "effective masses", "method": {"name": "r²SCAN+rVV10 without spin–orbit coupling or phonons, as the bare bands' conductivity masses, averaged over each edge's carriers at 300 K", "program": "The DFT code and BoltzTraP2 26.3.1", "known_error": "In our tests against HSE06 with spin–orbit coupling, r²SCAN's mean masses were 8% off for the electrons of 12 semiconductors and 13% off for the holes of nine, which were mostly too light."}, "notes": ["The layers lie in the ab plane.", "A carrier's mass is the harmonic mean over directions.", "The distance to the next band is the least at one k-point, among the states within 0.1 eV of the edge.", "Coordinates of k are in the reciprocal axes of the conventional cell.", "The remaining notes are on the crystal's structure and ground state.", "The gap of a halide in r²SCAN+rVV10 is typically 25 to 35% too narrow, by our tests."], "structure": {"cell": {"a": 6.645, "b": 11.477, "c": 6.317, "beta": 110.34}, "sites": [["Lu", "4g", 0, 0.1664, 0], ["Cl", "4i", 0.2217, 0, 0.2489], ["Cl", "8j", 0.2422, 0.1775, 0.7571]], "relaxed_in": "r²SCAN+rVV10", "starting_structure": "a calculated one from the Alexandria database"}, "values": {"electron_mass_mₑ": 1.2, "electron_masses_by_direction_mₑ": {"along b": 0.9, "at 11° from [101]": 1.1, "at 14° from [10−1]": 1.9}, "electron_mass_within_layers_mₑ": 1.1, "electron_density_of_states_mass_mₑ": 1.6, "effective_density_of_conduction_states_at_300_K_per_cm3": 5e+19, "conduction_bottom_at": "zone-boundary point k = (0, 1, 0)", "distance_to_the_next_conduction_band_eV": 0.16, "hole_mass_mₑ": 1.8, "hole_masses_by_direction_mₑ": {"at 3° from the normal to the ab plane": 0.8, "at 3° from a": 4.2, "along b": 4.9}, "hole_mass_within_layers_mₑ": 4.5, "hole_density_of_states_mass_mₑ": 2.6, "effective_density_of_valence_states_at_300_K_per_cm3": 1.1e+20, "valence_top_at": "Γ", "distance_to_the_next_valence_band_eV": 0.14}, "ground_state": {"method": "r²SCAN+rVV10", "program": "dft", "energy_above_hull_meV_per_atom": 0, "magnetic_order": "none"}, "run_times": {"this_property": ["r²SCAN+rVV10 single point with band energies, 5 runs (8 atoms, 36 k-points): from 6 s (bands at 88 k-points) to 15 s (bands at 290 k-points) on 16 vCPUs, summing to 48 s.", "BoltzTraP2, band interpolation and Boltzmann transport (8 atoms, 7 bands, 598 irreducible k-points): 8 s on 4 vCPUs (AMD EPYC).", "Together these used 13 vCPU-minutes."]}}